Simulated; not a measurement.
{"formula": "TmRh3B2", "space_group": "P6/mmm", "property": "plasma frequency and Fermi velocity", "method": {"name": "r²SCAN", "program": "Our DFT code and BoltzTraP2 26.3.1", "known_error": "In our tests on 28 metals, its plasma frequencies missed the measured ones by 13% in the median and were mostly too high, most of all in the magnets Fe and FeSn, at 1.7 and 2.6 times the measured."}, "notes": ["BoltzTraP2 interpolated the bands from 3420 irreducible k-points. The sums over the Fermi surface are at 300 K, without spin–orbit coupling. The plasma frequency is Drude's, unscreened. All electrons are taken to have one mean free path λ, which isn't calculated. Correlations that make electrons heavier are left out.", "The remaining notes are on the crystal's structure and ground state.", "Tm is calculated as trivalent, with its 4f electrons held in the core, so their moment and levels are left out. Its PAW file is pslibrary's, regenerated with an added f projector that was set by agreement with VASP."], "structure": {"cell": {"a": 5.363, "c": 3.105}, "sites": [["Tm", "1a", 0, 0, 0], ["Rh", "3g", 0.5, 0, 0.5], ["B", "2c", "1/3", "2/3", 0]], "relaxed_in": "r²SCAN", "starting_structure": "a calculated one from the Materials Project"}, "values": {"plasma_frequency_eV": 4.93, "rms_fermi_velocity_1e5_m_per_s": 5.85, "resistivity_times_mean_free_path_1e-16_ohm_m2": 12.5, "lowest_plasma_frequency_eV": 2.88, "highest_plasma_frequency_eV": 7.5, "resistivity_times_mean_free_path_along_best_axis_1e-16_ohm_m2": 5.77, "resistivity_times_mean_free_path_along_worst_axis_1e-16_ohm_m2": 30.0}, "ground_state": {"method": "r²SCAN", "program": "our DFT code", "energy_above_hull_meV_per_atom": 3, "magnetic_order_without_4f_moments": "none"}, "notes_on_the_results": {"notes": ["The plasma frequency is 2.88 eV in the ab plane and 7.50 along c, with a root mean square of 4.93. On their own k-mesh, these sums have 0.35 states per eV and atom at the Fermi level.", "The resistivity times λ is 30.0 × 10⁻¹⁶ Ω m² in the ab plane and 5.77 along c, with a harmonic mean of 12.5."]}, "run_times": {"this_property": ["Our DFT code, r²SCAN single point with band energies, 6 runs (6 atoms, 832 k-points): from 11 s (bands at 96 k-points) to 18 s (bands at 320 k-points) on 4 vCPUs (AMD EPYC), summing to 91 s.", "Our DFT code, r²SCAN single point with band energies, 4 runs (6 atoms, 832 k-points): from 8 s (bands at 495 k-points) to 16 s (bands at 1,710 k-points) on 16 vCPUs (AMD EPYC), summing to 48 s.", "BoltzTraP2, band interpolation and Boltzmann transport, 4 runs (6 atoms, 5 bands): from 7 s (209 irreducible k-points) to 26 s (1,342 irreducible k-points) on 4 vCPUs (AMD EPYC), summing to 50 s.", "BoltzTraP2, band interpolation and Boltzmann transport (6 atoms, 5 bands, 3,420 irreducible k-points): 96 s on 32 vCPUs (AMD EPYC).", "Together these used 73 vCPU-minutes."]}}